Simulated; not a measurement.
{"formula": "KTcF5", "space_group": "C2/c", "property": "band gap", "method": {"name": "HSE06, without phonons or spin–orbit coupling", "program": "dft", "known_error": "In our one test on a magnet of a 4d or 5d metal HSE06's gap was about 2 eV wider than the measured one, and in 44 magnetic insulators of 3d metals it missed by 0.7 eV on average."}, "notes": ["Excitations within a partly filled d shell can absorb light far below this gap.", "Coordinates of k are in the reciprocal axes of the conventional cell.", "The remaining notes are on the crystal's structure and ground state.", "r²SCAN can choose the wrong magnetic order, or give one to a crystal that really has none."], "values": {"band_gap_eV": 3.51, "gap_type": "direct", "valence_top_at": "zone-boundary point k = (1, 0, 0)", "conduction_bottom_at": "zone-boundary point k = (1, 0, 0)", "least_direct_gap_eV": 3.51}, "structure": {"cell": {"a": 9.744, "b": 7.329, "c": 7.87, "beta": 113.1}, "sites": [["K", "4e", 0, 0.469, 0.25], ["Tc", "4a", 0, 0, 0], ["F", "4e", 0, 0.0509, 0.25], ["F", "8f", 0.0149, 0.2595, 0.9747], ["F", "8f", 0.2121, 0.0206, 0.6061]], "relaxed_in": "r²SCAN", "starting_structure": "a calculated one from the Alexandria database"}, "ground_state": {"method": "r²SCAN", "program": "dft", "energy_above_hull_meV_per_atom": 18, "band_gap_eV": 1.92, "magnetic_order": "antiferromagnetic"}, "notes_on_the_results": {"notes": ["The valence bands are as high at the zone-boundary point k = (1, 0, −0.5), to within 0.01 eV.", "The conduction bands are as low at Γ, to within 0.01 eV."]}, "run_times": {"this_property": ["HSE06 single point with band energies (14 atoms, 36 k-points, bands at 8 k-points, spin-polarised): 37 s on 16 vCPUs (AMD EPYC)."]}}